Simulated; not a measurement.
{"formula": "AgMg2AlSe4", "space_group": "I-42m", "property": "core-level binding energy in X-ray photoemission", "of": {"line": "Al 2p3/2"}, "method": {"name": "HSE06 without the valence electrons' spin–orbit coupling, with a core electron taken out of one atom in a supercell of 64 atoms, and the valence electrons relaxed (ΔSCF)", "program": "dft", "known_error": "In our tests without moments, this calculation in HSE06 missed 25 measured lines of B to Ti by 0.45 eV on average, mostly on the low side."}, "notes": ["The hole leaves the supercell charged. The DFT code adds 0.35 eV for its periodic images, with the electrons' permittivity of 4.9 to 5.1 that it gives in r²SCAN.", "Counted from the valence band's top, an energy tells as much of that top as of the atom's charge, and a spectrum that is counted from the Fermi level would lie higher.", "The energies are the calculation's own, with no measured line to set their scale. In the supercell, the DFT code's search for a lower state of the electrons was off. Satellites, vibrations and surfaces are left out.", "The remaining notes are on the crystal's structure and ground state.", "r²SCAN+rVV10 puts Cu's and Ag's filled d levels too high, so such a compound's gap is typically 0.6 to 1.1 eV too narrow, and can close."], "values": {"binding_energy_from_the_valence_band_top_eV": 72.86, "counted_from": "the valence band's top"}, "structure": {"cell": {"a": 5.972, "c": 11.287}, "sites": [["Ag", "2a", 0, 0, 0], ["Mg", "4d", 0, 0.5, 0.25], ["Al", "2b", 0, 0, 0.5], ["Se", "8i", 0.2305, 0.2305, 0.3775]], "relaxed_in": "r²SCAN+rVV10", "starting_structure": "a calculated one from the Alexandria database"}, "ground_state": {"method": "r²SCAN+rVV10", "program": "dft", "energy_above_hull_meV_per_atom": 10, "magnetic_order": "none"}, "notes_on_the_results": {"notes": ["The same calculation in plain r²SCAN gives 74.81 eV. Part of that difference is the core's own, and alike in all of the element's crystals."]}, "run_times": {"this_property": ["HSE06 single point (8 atoms, 32 k-points): 18 s on 16 vCPUs (AMD EPYC).", "r²SCAN DFPT permittivity and Born charges with their ground state (8 atoms, 5×5×5 k-mesh, further k-points of its own for the field's response): 19 s on 16 vCPUs (AMD EPYC).", "pydefect, image-charge correction: 2 s on 4 vCPUs (AMD EPYC).", "HSE06 ΔSCF core-level binding energy from a ground state and a spin-polarised core-hole run (64 atoms, 4 k-points): 29 min on 32 vCPUs (Intel Xeon).", "r²SCAN+rVV10 single point (8 atoms, 32 k-points): 6 s on 4 vCPUs (AMD EPYC).", "r²SCAN single point (8 atoms, 32 k-points): 6 s on 4 vCPUs (AMD EPYC).", "r²SCAN ΔSCF core-level binding energy from a ground state and a spin-polarised core-hole run (64 atoms, 4 k-points): 2.0 min on 16 vCPUs (Intel Xeon).", "Together these used 16 vCPU-hours."]}}